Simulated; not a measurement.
{"formula": "SiAs2", "space_group": "Pa-3", "property": "the gap and the moments in HISS, a hybrid with two range separations", "method": {"name": "a middle-range hybrid, starting from the crystal as relaxed in r²SCAN", "program": "dft", "run_in": "HISS", "in_general": "HISS has exact exchange only at middle range (Lucero et al., 2012). Spin–orbit coupling and zero-point motion are left out. Allowing for those, in our tests it usually beat HSE06 in main-group semiconductors above 1.5 eV (tetrahedral ones mostly within 0.3), copper and silver halides, and wide-gap ionic crystals, though there it stays too narrow. Narrower gaps were too wide, and transition-metal oxides' by up to 3 eV. The DFT code gives the levels and the moments, and our own scripts find the band edges among them.", "caveats": ["The authors of HISS fitted its three parameters partly to the band gaps of a small set of solids, and this crystal may have been among them."]}, "notes": ["The DFT code calculated the crystal as relaxed in r²SCAN, with no atom moved, in HISS, which has exact exchange only at middle range, on PBE: at most 36%, where two electrons are 0.8 Å apart, and none where they meet or are far apart."], "values": {"band_gap_by_HISS_in_eV": 0, "excess_of_the_least_direct_gap_over_the_band_gap_by_HISS_in_eV": null}, "structure": {"cell": {"a": 6.055}, "sites": [["Si", "4a", 0, 0, 0], ["As", "8c", 0.3853, 0.3853, 0.3853]], "relaxed_in": "r²SCAN", "starting_structure": "a calculated one from the Materials Project"}, "notes_on_the_results": {"notes": ["Band gap (HISS): none.", "Band gap (r²SCAN): none, so it is a metal. Its electrons could fill whole bands, but these overlap the next by at least 0.73 eV. The density of states at the Fermi level, averaged over about 0.1 eV, is 0.15 per eV per atom."]}, "run_times": {"this_calculation": ["HISS single point with band energies (12 atoms, 5×5×5 k-mesh, bands at 4 k-points): 2.2 min on 16 vCPUs (Intel Xeon)."]}}